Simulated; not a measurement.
{"formula": "RaSi6ON8", "space_group": "Imm2", "property": "spin–orbit splittings at the band edges", "method": {"name": "r²SCAN with spin–orbit coupling", "program": "dft", "known_error": "In our tests on 11 semiconductors with no atom heavier than tellurium, r²SCAN's split-off energies were typically 5% under the measured ones (in Carrier and Wei, arXiv:cond-mat/0403409), while its gaps are usually too narrow, and its spin splittings have had only one test against measurement (Sakano et al., arXiv:1205.3005)."}, "notes": ["The bands, and so the gap, were made self-consistent with spin–orbit coupling, with no atom moved.", "Coordinates of k are in the reciprocal axes of the conventional cell.", "The remaining notes are on the crystal's structure and ground state.", "Nearly all the compounds of Ra from which the hull is built are copies of like elements' compounds, so a missing competing phase is likelier than usual.", "The gap in r²SCAN is typically 20 to 30% too narrow, by our tests."], "structure": {"cell": {"a": 8.13, "b": 9.745, "c": 4.854}, "sites": [["Ra", "2a", 0, 0, 0], ["Si", "4d", 0, 0.3391, 0.4752], ["Si", "8e", 0.1955, 0.3406, 0.9791], ["O", "2b", 0, 0.5, 0.3944], ["N", "4c", 0.2305, 0, 0.4522], ["N", "4d", 0, 0.3122, 0.8241], ["N", "8e", 0.1747, 0.2774, 0.3175]], "relaxed_in": "r²SCAN", "starting_structure": "a guess, made by putting other elements into another crystal's structure, with its cell estimated from like compounds, by learned potentials and a fit to DFT's volumes"}, "values": {"r²SCAN_gap_without_the_coupling_eV": 4.91, "r²SCAN_gap_with_the_coupling_eV": 4.91, "valence_top_at": "near k = (0.02, 1, 0)", "conduction_bottom_at": "near k = (0, 0.01, 0)", "valence_spin_splitting_meV": 2, "valence_spin_splitting_coefficient_α_eV_Å": 0.07, "conduction_spin_splitting_meV": 1, "conduction_spin_splitting_coefficient_α_eV_Å": 0.1}, "ground_state": {"method": "r²SCAN", "program": "dft", "energy_above_hull_meV_per_atom": 0, "magnetic_order": "none"}, "notes_on_the_results": {"notes": ["Without the coupling, neither edge is a threefold level that lies clear of the other bands, so no split-off energy is given.", "Spins at the valence edge: the band's two branches lie 2.3 meV apart. The edge lies 0.016 Å⁻¹ from the zone-boundary point k = (0, 1, 0), where time reversal makes them meet, and under 1 meV higher than the band there. Near that point they part by 2αk, with a linear coefficient α of 0.07 eV Å along [1 0 0] and next to nothing across it. The spins keep mostly to one axis, along [0 1 0]. Their component along it makes up 100% of their squared length, with each direction of k weighted by its splitting squared. Rashba's pattern makes up 57% of the spins' squared length, with the same weights.", "Spins at the conduction edge: the band's two branches lie 1.4 meV apart. The edge lies 0.007 Å⁻¹ from Γ, where time reversal makes them meet, and under 1 meV lower than the band there. Near Γ they part by 2αk, with a linear coefficient α of 0.10 eV Å along [0 1 0], 0.08 along [1 0 0], and next to nothing at right angles to both. The spins circle round the point at right angles to k, in Rashba's pattern. Their component along any one axis makes up at most 64% of their squared length, with each direction of k weighted by its splitting squared. Rashba's pattern makes up 98% of the spins' squared length, with the same weights."]}, "run_times": {"this_property": ["r²SCAN+SOC single point with band energies (16 atoms, 45 k-points, with a search for the band edges over many further k-points): 2.9 min on 16 vCPUs (Intel Xeon)."]}}